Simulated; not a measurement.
{"formula": "Rb4OBr2", "space_group": "I4/mmm", "property": "Seebeck coefficient against doping and temperature", "of": {"carriers": "holes"}, "method": {"name": "Boltzmann equation at a constant relaxation time, on HSE06's bands with spin–orbit coupling, as our own script fitted them to its levels and r²SCAN's", "program": "The DFT code and BoltzTraP2 26.3.1", "known_error": "In our tests on 16 doped crystals with gaps under 1 eV in r²SCAN, it missed 66 measured coefficients by 20 μV/K in the median, and nine in ten by under 70. Our checks add no k-points between the lines that a note describes, so a value can occasionally be off by several times what they show, above all where many bands cross near an edge, as in a supercell."}, "notes": ["Each mass is that of one parabolic band with as many holes and the same conductivity or Seebeck coefficient.", "While one sign of carrier conducts, the coefficient depends on how the relaxation time changes with energy, and not on its length. The second set of values has scattering in proportion to the density of states, which in doped crystals missed measurements by more, nearly always falling short, and sometimes had the wrong sign.", "Doping only moves the Fermi level in the static crystal's bands, which is crude at 10²¹ per cm³. Phonon drag and polarons are left out, and whether the crystal can be so doped or so heated isn't calculated."], "caution": "Some of these results are doubtful; see the notes after them.", "values": {"net_doping_per_cm3": [1e+18, 1e+19, 1e+20, 1e+21], "seebeck_coefficient_microvolt_per_K": {"300 K": [696, 498, 300, 113], "600 K": [757, 559, 360, 162], "900 K": [784, 585, 387, 186]}, "seebeck_coefficient_with_scattering_by_density_of_states_microvolt_per_K": {"300 K": [679, 481, 284, 110], "600 K": [767, 569, 372, 186], "900 K": [805, 608, 410, 213]}, "seebeck_coefficient_by_axis_microvolt_per_K": {"a": {"300 K": [696, 498, 300, 114], "600 K": [757, 559, 360, 163], "900 K": [784, 586, 387, 186]}, "c": {"300 K": [null, null, null, null], "600 K": [null, null, null, null], "900 K": [null, null, null, null]}}, "conductivity_over_relaxation_time_1e18_per_ohm_m_s": {"300 K": [0.021, 0.21, 2.1, 20], "600 K": [0.02, 0.2, 2.0, 20], "900 K": [0.019, 0.19, 1.9, 19]}, "conductivity_over_relaxation_time_by_axis_1e18_per_ohm_m_s": {"a": {"300 K": [0.031, 0.31, 3.1, 30], "600 K": [0.03, 0.3, 3.0, 29], "900 K": [0.029, 0.29, 2.9, 28]}, "c": {"300 K": [null, null, null, null], "600 K": [null, null, null, null], "900 K": [null, null, null, null]}}, "undoped_seebeck_coefficient_microvolt_per_K": {"900 K": -473}, "undoped_seebeck_coefficient_with_scattering_by_density_of_states_microvolt_per_K": {"900 K": -927}, "undoped_seebeck_coefficient_by_axis_microvolt_per_K": {"a": {"900 K": -317}, "c": {"900 K": -1002}}, "undoped_conductivity_over_relaxation_time_1e18_per_ohm_m_s": {"900 K": 0.00029}, "undoped_conductivity_over_relaxation_time_by_axis_1e18_per_ohm_m_s": {"a": {"900 K": 0.00034}, "c": {"900 K": 0.0002}}, "undoped_carriers_of_each_sign_per_cm3": {"900 K": 3500000000000000.0}, "fermi_level_below_the_valence_band_top_eV": {"300 K": [-0.15, -0.09, -0.03, 0.06], "600 K": [-0.34, -0.23, -0.1, 0.04], "900 K": [-0.55, -0.37, -0.19, 0.01]}, "conductivity_mass_in_electron_masses": {"300 K": [1.3, 1.3, 1.3, 1.4], "600 K": [1.4, 1.4, 1.4, 1.4], "900 K": [1.5, 1.5, 1.5, 1.5]}, "seebeck_mass_in_electron_masses": {"300 K": [4.8, 4.8, 4.7, 4.2], "600 K": [3.8, 3.8, 3.8, 3.4], "900 K": [3.2, 3.2, 3.1, 2.8]}, "highest_power_factor_over_relaxation_time_1e10_W_per_m_K2_s": {"300 K": 28, "600 K": 52, "900 K": 66}, "doping_at_that_power_factor_per_cm3": {"300 K": 5e+20, "600 K": 9e+20, "900 K": 1e+21}, "seebeck_coefficient_at_that_power_factor_microvolt_per_K": {"300 K": 159, "600 K": 176, "900 K": 186}, "gap_of_these_bands_eV": 1.7}, "structure": {"cell": {"a": 5.376, "c": 17.127}, "sites": [["Rb", "4c", 0, 0.5, 0], ["Rb", "4e", 0, 0, 0.1555], ["O", "2a", 0, 0, 0], ["Br", "4e", 0, 0, 0.3584]], "relaxed_in": "r²SCAN+rVV10", "starting_structure": "a measured one from the Crystallography Open Database"}, "ground_state": {"method": "r²SCAN+rVV10", "program": "dft", "energy_above_hull_meV_per_atom": 17, "magnetic_order": "none"}, "notes_on_the_results": {"notes": ["The bands are r²SCAN's, corrected by a fit to HSE06's own levels at 49 k-points. Near the edges the fit misses a point that is left out of it by about 1 meV, on average.", "The bands have a gap of 1.70 eV, against a gap of 0.92 eV in r²SCAN with spin–orbit coupling.", "Within 0.3 eV of their top, the valence bands have maxima at Γ (one valley, shared by 2 bands).", "The sums count the calculated bands' states within 1.2 eV of the band edges, with BoltzTraP2's limit on the Fermi function's argument (fd._FD_XMAX) set to 60. For the second set, our script finds the mean squared velocity at each energy in bins of 0.005 meV, on up to eight randomly shifted k-meshes.", "BoltzTraP2 interpolated the bands from 278 k-points that symmetry leaves distinct, and misses further points near the edges by about 1 meV. The crystal's lattice planes lie up to 8.6 Å apart, so each k-point near a band edge was put on a line of 12 across the zone, at right angles to those planes. As a check, the sums were repeated with lines of half as many, and with a Fourier series that is smoother from one line to the next, each time with other random shifts. That changes the given tables of Seebeck coefficients and conductivities by 5% or less, with a coefficient's size taken as at least 86 μV/K and at most 500. Any that it changes by over 5%, or doesn't give, is null, as is an axis's coefficient wherever its conductivity is. So is any mass or power factor that rests on one, or itself changes by over 10%, or whose best doping isn't settled. The values along an axis are null wherever it conducts under 2% as well as the best, since the fit's errors of a few meV can exceed the bands' own dispersion along it.", "The undoped values hang on the gap, and the coefficient above all on the assumption that electrons and holes have the same relaxation time. At 900 K they hold only for a perfect crystal, since a real one's defects can outnumber so few carriers. At 300 and 600 K so few carriers cross the gap that they aren't given.", "The values without an axis are for grains of all orientations side by side. It can conduct under 5% as well along c as it does at best, so the coefficient there is of little use.", "The highest power factor is sought among the dopings of 10¹⁷ to 10²¹ per cm³ that give the coefficient the carriers' own sign, and leave the Fermi level within 0.5 eV of the gap. At 900 K it is still rising at one of those limits.", "The remaining notes are on the crystal's structure and ground state.", "At its size, the gap in r²SCAN+rVV10 is typically 20 to 40% too narrow, by our tests, and can be under half the real one."]}, "run_times": {"this_property": ["r²SCAN single point, 2 runs (7 atoms): 6 s (36 k-points) and 8 s (147 k-points) on 4 vCPUs (AMD EPYC).", "r²SCAN single point with band energies, 2 runs (7 atoms, 100 k-points): 8 s (bands at 3 k-points) and 12 s (bands at 60 k-points) on 4 vCPUs (AMD EPYC).", "r²SCAN+SOC single point with band energies, 4 runs (7 atoms, 72 k-points): from 7 s (bands at 20 k-points) to 17 s (bands at 102 k-points) on 16 vCPUs (AMD EPYC), summing to 48 s.", "r²SCAN+SOC single point with band energies (7 atoms, 72 k-points, bands at 8 k-points): 18 s on 4 vCPUs (AMD EPYC).", "Gaussian-process model of a hybrid's correction to the bands, 3 runs: 1 s each on 4 vCPUs (Intel Xeon), summing to 3 s.", "HSE06+SOC single point with band energies, 2 runs (7 atoms, 32 k-points, light settings): 54 s (bands at 18 k-points) and 59 s (bands at 23 k-points) on 16 vCPUs (AMD EPYC).", "r²SCAN+SOC single point with band energies (7 atoms, 72 k-points, bands at 94 k-points): 32 s on 16 vCPUs (Intel Xeon).", "BoltzTraP2, band interpolation and Boltzmann transport, 3 runs (7 atoms, 4 bands): from 7 s (278 irreducible k-points) to 11 s (218 irreducible k-points) on 4 vCPUs (AMD EPYC), summing to 26 s.", "BoltzTraP2, band interpolation and search for valleys (7 atoms, 4 bands, 190 irreducible k-points): 3 s on 4 vCPUs (AMD EPYC).", "Together these used 57 vCPU-minutes."]}}